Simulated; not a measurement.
{"formula": "Al3Si2O7(OH)3", "space_group": "P-1", "property": "Pockels effect", "method": {"name": "the symmetry of the structure as r²SCAN relaxed it, within 0.03 Å", "program": "dft", "known_error": "It is exact for that structure, but the relaxation can lose a weak distortion, and can't find one that the starting structure's symmetry forbids."}, "notes": ["The remaining notes are on the crystal's structure and ground state.", "The gap in r²SCAN is typically 20 to 30% too narrow, by our tests."], "values": {"largest_r_pm_per_V": 0.0, "largest_n3r_pm_per_V": 0.0, "largest_n3r_over_the_permittivity_along_the_field_pm_per_V": 0.0}, "structure": {"cell": {"a": 6.096, "b": 7.276, "c": 7.722, "alpha": 64.41, "beta": 88.66, "gamma": 87.02}, "sites": [["Al", "2i", 0.1472, 0.1512, 0.3963], ["Al", "2i", 0.2849, 0.2526, 0.0082], ["Al", "2i", 0.3519, 0.3489, 0.6059], ["H", "2i", 0.1108, 0.5017, 0.1292], ["H", "2i", 0.1979, 0.7668, 0.0127], ["H", "2i", 0.3804, 0.996, 0.8688], ["Si", "2i", 0.1413, 0.7781, 0.2944], ["Si", "2i", 0.3655, 0.7258, 0.7102], ["O", "2i", 0.0697, 0.756, 0.0983], ["O", "2i", 0.0716, 0.282, 0.5636], ["O", "2i", 0.1387, 0.3609, 0.153], ["O", "2i", 0.1587, 0.888, 0.6035], ["O", "2i", 0.2115, 0.011, 0.232], ["O", "2i", 0.2968, 0.4902, 0.772], ["O", "2i", 0.3418, 0.6105, 0.3976], ["O", "2i", 0.3601, 0.1381, 0.8473], ["O", "2i", 0.4265, 0.2174, 0.4404], ["O", "2i", 0.4336, 0.7526, 0.8999]], "relaxed_in": "r²SCAN", "starting_structure": "a measured one from the Crystallography Open Database"}, "ground_state": {"method": "r²SCAN", "program": "dft", "energy_above_hull_meV_per_atom": 11, "magnetic_order": "none"}, "notes_on_the_results": {"notes": ["It is zero, since the crystal has an inversion centre.", "The remaining notes are on the crystal's structure and ground state.", "The crystal's relaxation began in space group P1 with 36 atoms in the primitive cell, and ended within 0.03 Å of the higher symmetry of space group P-1."]}}